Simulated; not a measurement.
{"about": "The threshold displacement energy is the least kinetic energy that one atom of a crystal has to be given for a defect to be left behind. It decides which ions and electrons damage the crystal in plasma etching, ion implantation and electron microscopy, and it depends strongly on the direction of the kick.", "case": "Al, bonded to 6 O, in Al2O3 (corundum structure), kicked in one direction (about 3° off [0 0 0 1], 46° from pointing at a bonded neighbour)", "series": ["Displacing Al, bonded to 6 O, in Al2O3 (corundum structure), as the kick's direction (indexed in hexagonal axes) changes", "Displacing an atom A, bonded to 6 X, in crystals A2X3 of the corundum structure, with the kick's direction fixed (about 3° off [0 0 0 1], 46° from pointing at a bonded neighbour), as the crystal changes"], "method": "Born–Oppenheimer molecular dynamics in r²SCAN, in VASP (plane waves to 400 eV, the PAW files Al_GW, O_GW_new, the Γ point alone, no spin, and Gaussian smearing of 0.1 eV), in a cell of 190 atoms at the lattice constants of r²SCAN. One atom of the relaxed crystal is given the kick, and our own velocity Verlet integrator moves the atoms on VASP's forces. Friction on the half of the atoms that lie farthest from the kick stands in for the rest of the crystal. A trajectory ends once every atom is back on a site of its own element, though not necessarily its first one, or once the damage has stopped changing. What is left is then relaxed, and counts as damage if an atom is still out of place and the cell lies over 0.5 eV above the perfect one. The kick is raised in strides of 20%, or more while no atom gets far, and the first stride that leaves damage is halved. Where an atom first went over 1.8 bonds and came back, at under two thirds of the threshold, the kicks 9.5% on either side are tried too. This direction was run again in a cell of the same size but another shape. The first, which other directions use, repeats along c after only four Al atoms, and kicks near c slid that whole endless column, which passed for damage.", "limits": "The nuclei are classical and start at rest, with no thermal or zero-point motion, which would blur the threshold. The electrons stay in their lowest state without spin, so excited states and doping play no part. The cell as a whole is neutral, though a vacancy and an interstitial in it can take opposite charges. Damage counts as lasting if it's still there at the end, however small the barrier to its healing, so much of it may not survive at room temperature. A stronger kick doesn't always leave more damage, and a narrow window of damage can be missed between the kicks that were tried, or below them.", "tests_of_the_method": "The cell's size, the friction and the rules for ending a trajectory were tested without DFT, on 180 thresholds in eight classical models of Si, diamond, SiC, GaN, CdTe, quartz and MgO, against longer runs in cells of about 4,000 atoms with no friction, and with the damage relaxed in both. Of the thresholds for any damage, 60% were the same and 86% within 20%, but 8% differed by over a factor of 1.5, and those for a vacancy and an interstitial did about as well. In the same models a search in steps of 9.5% found a lower window of damage in a tenth of the cases, a median 30% lower. The PAW files' errors at short range are from two free atoms' energy in r²SCAN, in VASP at 400 eV, less that with all electrons, in PySCF. Of 24 relaxed vacancy–interstitial pairs that were drawn at random (in Al2O3, AlN, GaAs, Ge, MgO, Si3N4, SiC, SiGe, SiO2), and run for 0.5 ps at about 250 K, 24 lasted. ", "lab_check": "In oxides this method missed its check against measurements. It sets r²SCAN's least threshold for a vacancy and an interstitial, over 10 to 16 directions, against one study's least threshold for each atom, as measured by irradiation with electrons: Al in Al2O3, 16.4 against 18 eV (−9%, Radiation Effects 74, 181 (1983)); O in Al2O3, 21.6 against 76 eV (−72%, Radiation Effects 74, 181 (1983)); O in MgO, 19.7 against 49 eV (−60%, J. Chem. Phys. 90, 807 (1989)). Other measurements for O in Al2O3 run from 40 to 90 eV. The median error is 60%, against a pass mark of 25%. Of the 3 pairs whose measured values differ by a factor of 1.5 or more, 3 are in the right order, against a mark of 80%, and the error in their log ratios is 81% of those ratios' size, against a mark of 50%. That is 3 of the 6 atoms that were planned, and the rest were left out for their cost and their little use in chips. Our damage may be among any element and has to last only a picosecond or less, whereas a measurement is put down to one element, and sees only defects that last far longer. The cause of the miss isn't known. These lowest pairs were each run for 0.5 ps at about 280 K and at 890 K. That of O in Al2O3 healed in one of its two runs, but the next lowest, at 23.7 eV, lasted, as did the other two.", "crystal_in_r²SCAN": {"name": "Al2O3 (corundum structure)", "axes_in_which_directions_are_indexed_Å": {"a": [4.753, 0.0, 0.0], "b": [-2.376, 4.116, 0.0], "c": [0.0, 0.0, 12.973]}, "volume_per_atom_Å³": 8.46, "masses_Da": {"Al": 26.98, "O": 16.0}, "shortest_distance_between_the_supercell's_images_Å": 11.8, "the_struck_atom's_bonds_Å": {"O": [1.85, 1.85, 1.85, 1.97, 1.97, 1.97]}, "the_struck_atom's_Bader_charge": 2.52, "mean_Bader_charges": {"Al": 2.52, "O": -1.68}}, "direction": {"name": "about 3° off [0 0 0 1], 46° from pointing at a bonded neighbour", "unit_vector": [0.016, 0.05, 0.999], "atoms_near_its_line": [{"element": "O", "ahead_Å": 1.25, "aside_Å": 1.52}, {"element": "O", "ahead_Å": 1.34, "aside_Å": 1.44}, {"element": "O", "ahead_Å": 1.37, "aside_Å": 1.41}, {"element": "Al", "ahead_Å": 2.64, "aside_Å": 0.14}, {"element": "O", "ahead_Å": 3.43, "aside_Å": 1.77}, {"element": "O", "ahead_Å": 3.45, "aside_Å": 1.73}, {"element": "O", "ahead_Å": 3.56, "aside_Å": 1.47}]}, "threshold_displacement_energy_in_r²SCAN": {"for_any_lasting_damage": {"eV": 26.0, "between_eV": [24.8, 27.1]}, "for_a_vacancy_and_an_interstitial": {"eV": 41.0, "between_eV": [39.1, 42.8]}, "about": "Each is the middle of the two kicks that it lies between. The second needs an empty site: one that is left over when as many sites as possible are each given an atom of their own, within 0.8 of their shortest bond, or 0.65 for an atom of another element that has a nearer site. The second is usually sought up to three times the first, or 153 eV. The first also counts switched bonds and swapped atoms, if they cost over 0.5 eV. Either counts damage among any of the crystal's elements, and not only the struck one."}, "kicks_tried_in_r²SCAN": [{"kick_eV": 4.8, "outcome": "no damage: the crystal healed", "farthest_move_of_the_struck_atom_Å": 0.62, "most_kinetic_energy_of_another_atom_eV": 0.8, "fs": 24, "steps": 11, "drift_in_energy_as_percent_of_the_kick": 0.1}, {"kick_eV": 8.29, "outcome": "no damage: the crystal healed", "farthest_move_of_the_struck_atom_Å": 0.8, "most_kinetic_energy_of_another_atom_eV": 1.9, "fs": 24, "steps": 13, "drift_in_energy_as_percent_of_the_kick": 0.1}, {"kick_eV": 14.3, "outcome": "no damage: the crystal healed", "farthest_move_of_the_struck_atom_Å": 1.01, "most_kinetic_energy_of_another_atom_eV": 4.6, "fs": 219, "steps": 74, "drift_in_energy_as_percent_of_the_kick": 1.2}, {"kick_eV": 17.2, "outcome": "no damage: the crystal healed", "farthest_move_of_the_struck_atom_Å": 1.1, "most_kinetic_energy_of_another_atom_eV": 6.3, "fs": 227, "steps": 80, "drift_in_energy_as_percent_of_the_kick": 1.0}, {"kick_eV": 20.6, "outcome": "no damage: the crystal healed", "farthest_move_of_the_struck_atom_Å": 1.2, "most_kinetic_energy_of_another_atom_eV": 8.7, "fs": 189, "steps": 74, "drift_in_energy_as_percent_of_the_kick": 1.1}, {"kick_eV": 24.8, "outcome": "no damage: the crystal healed", "farthest_move_of_the_struck_atom_Å": 1.3, "most_kinetic_energy_of_another_atom_eV": 12.2, "fs": 130, "steps": 63, "drift_in_energy_as_percent_of_the_kick": 0.5}, {"kick_eV": 27.1, "outcome": "damage with no empty site (atoms between sites or sharing one: 1 Al)", "farthest_move_of_the_struck_atom_Å": 1.35, "most_kinetic_energy_of_another_atom_eV": 14.2, "stored_energy_eV": 2.3, "fs": 312, "steps": 114, "drift_in_energy_as_percent_of_the_kick": 0.2}, {"kick_eV": 29.7, "outcome": "damage with no empty site (atoms between sites or sharing one: 1 Al)", "farthest_move_of_the_struck_atom_Å": 1.41, "most_kinetic_energy_of_another_atom_eV": 16.5, "stored_energy_eV": 2.3, "fs": 307, "steps": 115, "drift_in_energy_as_percent_of_the_kick": 0.2}, {"kick_eV": 35.7, "outcome": "damage with no empty site (atoms between sites or sharing one: 1 Al)", "farthest_move_of_the_struck_atom_Å": 1.53, "most_kinetic_energy_of_another_atom_eV": 22.0, "stored_energy_eV": 2.3, "fs": 303, "steps": 123, "drift_in_energy_as_percent_of_the_kick": 0.1}, {"kick_eV": 39.1, "outcome": "damage with no empty site (atoms between sites or sharing one: 1 Al)", "farthest_move_of_the_struck_atom_Å": 1.59, "most_kinetic_energy_of_another_atom_eV": 25.2, "stored_energy_eV": 2.3, "fs": 335, "steps": 138, "drift_in_energy_as_percent_of_the_kick": -0.6}, {"kick_eV": 42.8, "outcome": "damage (empty sites: 1 Al; atoms between sites or sharing one: 2 Al)", "farthest_move_of_the_struck_atom_Å": 1.66, "most_kinetic_energy_of_another_atom_eV": 28.7, "stored_energy_eV": 3.71, "fs": 285, "steps": 128, "drift_in_energy_as_percent_of_the_kick": -0.3}], "course_of_the_weakest_damaging_kick_in_r²SCAN": {"kick_eV": 27.1, "columns": ["fs", "the struck atom's distance from its site, Å", "its kinetic energy, eV", "the cell's potential energy, eV"], "rows": [[3.23, 0.44, 24.67, 2.41], [4.86, 0.65, 21.34, 5.6], [7.41, 0.94, 14.03, 11.96], [11.43, 1.25, 3.55, 17.12], [16.98, 1.35, 0.04, 11.91], [23.99, 1.23, 0.83, 9.66], [36.84, 0.94, 0.53, 15.96], [55.76, 0.42, 2.37, 12.72], [81.05, 0.35, 0.04, 15.11], [120.96, 0.31, 0.3, 13.05], [180.96, 0.33, 0.21, 11.61], [270.96, 0.07, 0.09, 8.39]], "highest_potential_energy": {"eV": 17.12, "as_percent_of_the_kick": 63, "fs": 11.4, "the_struck_atom's_distance_from_its_site_Å": 1.25}, "most_kinetic_energy_of_another_atom": {"element": "Al", "eV": 14.19, "fs": 24.0}, "closest_approaches_Å": {"Al–Al": 1.57, "Al–O": 1.5, "O–O": 2.25}, "error_of_the_PAW_files_for_two_free_atoms_that_close_as_percent_of_the_kick": {"Al–Al": 0.1, "Al–O": 0.2}}, "what_it_leaves_in_r²SCAN": {"kick_eV": 27.1, "the_struck_atom_ends": "on its own site, 0.0 Å from its start", "empty_sites": [], "atoms_out_of_place": 1, "those_atoms": [{"atom": "another Al (number 131)", "moved_Å": 1.42, "nearest_site": "Al", "from_that_site_Å": 1.42, "neighbours_Å": [["O", 1.78], ["O", 1.78], ["O", 1.78], ["O", 2.12], ["O", 2.13], ["O", 2.14], ["Al", 2.59], ["Al", 2.83]]}], "atoms_that_took_a_like_atom's_site": 0, "stored_energy_eV": 2.3, "stored_as_percent_of_the_kick": 8}, "what_the_weakest_kick_that_empties_a_site_leaves_in_r²SCAN": {"kick_eV": 42.8, "the_struck_atom_ends": "on its own site, 0.2 Å from its start", "empty_sites": [{"element": "Al", "from_the_struck_atom's_site_Å": 2.64}], "atoms_out_of_place": 2, "those_atoms": [{"atom": "another Al (number 2)", "moved_Å": 1.58, "nearest_site": "Al", "from_that_site_Å": 1.58, "from_the_nearest_empty_site_or_its_periodic_image_Å": 1.58, "neighbours_Å": [["O", 1.81], ["O", 1.81], ["O", 1.81], ["O", 2.02], ["O", 2.03], ["O", 2.03], ["Al", 2.66], ["Al", 2.8]]}, {"atom": "another Al (number 131)", "moved_Å": 1.45, "nearest_site": "Al", "from_that_site_Å": 1.45, "from_the_nearest_empty_site_or_its_periodic_image_Å": 6.92, "neighbours_Å": [["O", 1.78], ["O", 1.78], ["O", 1.78], ["O", 2.1], ["O", 2.11], ["O", 2.12], ["Al", 2.57], ["Al", 2.82]]}], "atoms_that_took_a_like_atom's_site": 0, "stored_energy_eV": 3.71, "stored_as_percent_of_the_kick": 9}, "energies_by_method": {"about": "Single points in VASP, without spin, on the r²SCAN structures from the kick of 27.1 eV, each less the perfect cell's energy in the same method. They show how far the methods agree on the energies behind the threshold, and aren't thresholds themselves.", "potential_energy_of_its_highest_frame": {"r²SCAN": {"eV": 17.12}, "PBEsol": {"eV": 16.83, "percent_over_r²SCAN": -1.7}, "RPBE": {"eV": 17.02, "percent_over_r²SCAN": -0.6}, "HSE06": {"eV": 17.01, "percent_over_r²SCAN": -0.6}, "with_other_settings": {"r²SCAN on four k-points": {"eV": 17.12, "percent_over_r²SCAN": 0.0}}, "the_methods_agree_on_its_sign": true}, "energy_stored_in_the_relaxed_damage": {"r²SCAN": {"eV": 2.3}, "PBEsol": {"eV": 2.27, "percent_over_r²SCAN": -1.0}, "RPBE": {"eV": 2.31, "percent_over_r²SCAN": 0.6}, "HSE06": {"eV": 2.22, "percent_over_r²SCAN": -3.4}, "with_other_settings": {"r²SCAN on four k-points": {"eV": 2.3, "percent_over_r²SCAN": 0.0}}, "the_methods_agree_on_its_sign": true}, "spin": "In r²SCAN, a start from parallel moments on the atoms around the damage finds no lower state with spin."}, "projectiles_from_r²SCAN's_threshold_for_any_damage": {"about": "The least energy with which each could hand a free atom of this element 26.0 eV, in one head-on collision. These aren't a real ion's thresholds: it loses energy on its way in and pushes on several atoms at once, but in a compound can hand on more by way of another element's atom.", "ions_eV": {"H": 187.0, "He": 57.8, "B": 31.8, "F": 26.8, "Ar": 27.0, "As": 33.4, "Xe": 46.0}, "electron_keV": 256.0}, "doubts": ["Some of these results are doubtful; see the notes after them."], "structures": {"about": "Lengths are in Å, positions are Cartesian, and atoms are counted from 0.", "primitive_cell": {"symbols": ["Al", "Al", "Al", "Al", "O", "O", "O", "O", "O", "O"], "cell": [[2.3763, 1.3719, 4.3244], [-2.3763, 1.3719, 4.3244], [0.0, -2.7439, 4.3244]], "positions": [[0.0, 0.0, 8.4078], [0.0, 0.0, 4.5653], [0.0, 0.0, 11.0518], [0.0, 0.0, 1.9213], [-0.9205, -1.3719, 5.4054], [0.9205, 1.3719, 7.5676], [1.6484, -0.1112, 5.4054], [-1.6484, 0.1112, 7.5676], [-0.7279, 1.4831, 5.4054], [0.7279, -1.4831, 7.5676]]}, "struck_atom_of_the_primitive_cell": 0, "supercell_in_primitive_vectors": [[1, 1, -3], [-3, 2, 1], [0, 3, -1]], "struck_atom_of_the_supercell": {"number": 0, "starts_at": [-9.505, 0.0, 8.408]}, "supercell_after_the_kick_of_27.1_eV": {"symbols": ["Al", "Al", "Al", "Al", "O", "O", "O", "O", "O", "O", "Al", "Al", "Al", "Al", "O", "O", "O", "O", "O", "O", "Al", "Al", "Al", "Al", "O", "O", "O", "O", "O", "O", "Al", "Al", "Al", "Al", "O", "O", "O", "O", "O", "O", "Al", "Al", "Al", "Al", "O", "O", "O", "O", "O", "O", "Al", "Al", "Al", "Al", "O", "O", "O", "O", "O", "O", "Al", "Al", "Al", "Al", "O", "O", "O", "O", "O", "O", "Al", "Al", "Al", "Al", "O", "O", "O", "O", "O", "O", "Al", "Al", "Al", "Al", "O", "O", "O", "O", "O", "O", "Al", "Al", "Al", "Al", "O", "O", "O", "O", "O", "O", "Al", "Al", "Al", "Al", "O", "O", "O", "O", "O", "O", "Al", "Al", "Al", "Al", "O", "O", "O", "O", "O", "O", "Al", "Al", "Al", "Al", "O", "O", "O", "O", "O", "O", "Al", "Al", "Al", "Al", "O", "O", "O", "O", "O", "O", "Al", "Al", "Al", "Al", "O", "O", "O", "O", "O", "O", "Al", "Al", "Al", "Al", "O", "O", "O", "O", "O", "O", "Al", "Al", "Al", "Al", "O", "O", "O", "O", "O", "O", "Al", "Al", "Al", "Al", "O", "O", "O", "O", "O", "O", "Al", "Al", "Al", "Al", "O", "O", "O", "O", "O", "O"], "cell": [[0.0, 10.9755, -4.3244], [-11.8813, -4.1158, 0.0], [-7.1288, 6.8597, 8.6487]], "positions": [[-9.48, 0.0, 8.42], [-9.51, -0.01, 4.55], [-9.5, 0.0, 11.07], [-9.51, 0.01, 1.92], [-10.42, -1.37, 5.42], [-8.58, 1.37, 7.57], [-7.86, -0.12, 5.4], [-11.14, 0.12, 7.59], [-10.21, 1.48, 5.4], [-8.77, -1.48, 7.57], [-11.88, 4.12, 8.41], [-11.89, 4.11, 4.55], [-11.88, 4.12, 11.05], [-11.88, 4.12, 1.92], [-12.8, 2.74, 5.42], [-10.97, 5.48, 7.56], [-10.24, 4.0, 5.41], [-13.53, 4.23, 7.57], [-12.62, 5.61, 5.4], [-11.17, 2.62, 7.57], [-11.86, 1.37, 12.74], [-11.83, 1.36, 8.91], [-11.88, 1.37, 15.36], [-11.82, 1.41, 6.23], [-12.8, 0.01, 9.74], [-10.97, 2.74, 11.88], [-10.22, 1.26, 9.74], [-13.53, 1.49, 11.89], [-12.63, 2.83, 9.7], [-11.16, -0.11, 11.88], [-14.25, 8.23, 8.42], [-14.29, 8.2, 4.58], [-14.25, 8.24, 11.06], [-14.26, 8.16, 1.91], [-15.18, 6.85, 5.41], [-13.34, 9.59, 7.57], [-12.63, 8.15, 5.38], [-15.9, 8.34, 7.56], [-14.98, 9.7, 5.41], [-13.53, 6.75, 7.57], [-14.26, 5.49, 12.73], [-14.26, 5.49, 8.9], [-14.25, 5.48, 15.37], [-14.26, 5.49, 6.25], [-15.18, 4.12, 9.73], [-13.34, 6.86, 11.89], [-12.61, 5.37, 9.73], [-15.9, 5.6, 11.89], [-14.99, 6.97, 9.73], [-13.53, 4.0, 11.88], [-16.63, 9.61, 12.72], [-16.63, 9.6, 8.9], [-16.62, 9.61, 15.37], [-16.64, 9.6, 6.26], [-17.54, 8.24, 9.73], [-15.72, 10.98, 11.89], [-14.99, 9.49, 9.73], [-18.27, 9.72, 11.89], [-17.36, 11.09, 9.73], [-15.9, 8.12, 11.89], [-4.77, -0.02, 8.42], [-4.76, 0.01, 4.55], [-4.76, 0.0, 11.06], [-4.75, 0.0, 1.92], [-5.67, -1.37, 5.4], [-3.83, 1.36, 7.59], [-3.12, -0.13, 5.4], [-6.4, 0.11, 7.57], [-5.49, 1.47, 5.41], [-4.02, -1.48, 7.57], [-7.13, 4.11, 8.42], [-7.11, 4.11, 4.55], [-7.13, 4.12, 11.06], [-7.12, 4.12, 1.92], [-8.04, 2.75, 5.41], [-6.19, 5.48, 7.57], [-5.47, 4.01, 5.42], [-8.77, 4.22, 7.57], [-7.85, 5.59, 5.41], [-6.4, 2.63, 7.57], [-9.51, 8.24, 8.41], [-9.5, 8.23, 4.57], [-9.5, 8.23, 11.03], [-9.49, 8.23, 1.91], [-10.43, 6.86, 5.4], [-8.59, 9.6, 7.56], [-7.86, 8.12, 5.4], [-11.16, 8.33, 7.56], [-10.23, 9.71, 5.4], [-8.79, 6.74, 7.56], [-9.51, 5.48, 12.73], [-9.5, 5.48, 8.89], [-9.5, 5.46, 15.38], [-9.51, 5.49, 6.24], [-10.43, 4.1, 9.72], [-8.59, 6.84, 11.89], [-7.85, 5.37, 9.72], [-11.15, 5.59, 11.89], [-10.24, 6.95, 9.72], [-8.78, 4.01, 11.88], [-11.8, 9.67, 12.69], [-11.86, 9.61, 8.91], [-11.92, 9.54, 15.35], [-11.87, 9.6, 6.26], [-12.8, 8.23, 9.73], [-11.04, 10.98, 11.8], [-10.23, 9.48, 9.72], [-13.52, 9.71, 11.9], [-12.65, 11.09, 9.68], [-11.15, 8.11, 11.9], [-14.26, 13.72, 12.73], [-14.25, 13.72, 8.89], [-14.28, 13.73, 15.37], [-14.26, 13.73, 6.26], [-15.18, 12.35, 9.73], [-13.34, 15.09, 11.89], [-12.62, 13.62, 9.73], [-15.91, 13.83, 11.89], [-14.98, 15.2, 9.73], [-13.54, 12.25, 11.89], [0.0, 0.0, 8.41], [0.0, 0.02, 4.56], [0.0, -0.01, 11.05], [-0.01, 0.01, 1.93], [-0.92, -1.36, 5.41], [0.92, 1.37, 7.57], [1.64, -0.11, 5.41], [-1.65, 0.13, 7.57], [-0.73, 1.49, 5.42], [0.73, -1.47, 7.57], [-2.38, 4.12, 8.58], [-2.38, 4.11, 5.98], [-2.37, 4.12, 11.13], [-2.38, 4.12, 2.12], [-3.3, 2.69, 5.44], [-1.55, 5.41, 7.47], [-0.69, 4.03, 5.45], [-3.9, 4.19, 7.46], [-3.14, 5.62, 5.45], [-1.67, 2.76, 7.47], [-4.77, 8.25, 8.42], [-4.74, 8.23, 4.55], [-4.77, 8.24, 11.07], [-4.75, 8.23, 1.92], [-5.69, 6.87, 5.4], [-3.83, 9.61, 7.58], [-3.11, 8.13, 5.42], [-6.4, 8.34, 7.56], [-5.48, 9.71, 5.4], [-4.04, 6.75, 7.59], [-4.76, 5.49, 12.74], [-4.77, 5.54, 8.91], [-4.75, 5.49, 15.38], [-4.82, 5.52, 6.23], [-5.64, 4.12, 9.7], [-3.84, 6.86, 11.89], [-3.12, 5.38, 9.74], [-6.4, 5.59, 11.89], [-5.49, 6.98, 9.74], [-4.02, 4.01, 11.9], [-7.13, 12.34, 8.41], [-7.13, 12.35, 4.57], [-7.13, 12.35, 11.03], [-7.14, 12.34, 1.91], [-8.04, 10.97, 5.4], [-6.2, 13.72, 7.55], [-5.48, 12.24, 5.4], [-8.77, 12.46, 7.56], [-7.85, 13.83, 5.41], [-6.4, 10.87, 7.56], [-7.23, 9.64, 12.69], [-7.15, 9.62, 8.91], [-7.06, 9.6, 15.36], [-7.13, 9.6, 6.25], [-8.04, 8.19, 9.69], [-6.21, 10.98, 11.9], [-5.49, 9.5, 9.73], [-8.74, 9.64, 11.8], [-7.85, 11.1, 9.72], [-6.41, 8.13, 11.9], [-9.49, 13.62, 12.69], [-9.5, 13.7, 8.91], [-9.54, 13.78, 15.36], [-9.5, 13.72, 6.26], [-10.43, 12.35, 9.72], [-8.59, 15.09, 11.9], [-7.83, 13.64, 9.68], [-11.16, 13.83, 11.9], [-10.23, 15.19, 9.73], [-8.73, 12.31, 11.8]]}}, "notes_on_the_results": {"doubts": ["At 27.1 eV an atom ends 0.77 bonds from its own site, close to where that site would count as empty or not, so the threshold for a vacancy may rest on our choice of that limit.", "At 29.7 eV an atom ends 0.77 bonds from its own site, close to where that site would count as empty or not, so the threshold for a vacancy may rest on our choice of that limit.", "At 35.7 eV an atom ends 0.77 bonds from its own site, close to where that site would count as empty or not, so the threshold for a vacancy may rest on our choice of that limit.", "At 39.1 eV an atom ends 0.77 bonds from its own site, close to where that site would count as empty or not, so the threshold for a vacancy may rest on our choice of that limit.", "At 42.8 eV an atom ends 0.85 bonds from its own site, close to where that site would count as empty or not, so the threshold for a vacancy may rest on our choice of that limit."]}, "run_times": ["r²SCAN relaxation of the crystal's own cell in VASP (10 atoms): 78 s on 16 vCPUs (AMD EPYC).", "r²SCAN relaxation in VASP (190 atoms): 429 s on 32 vCPUs (AMD EPYC).", "a leg of a r²SCAN trajectory in VASP, 21 runs (190 atoms): 355 to 3,692 s each on 32 vCPUs (AMD EPYC, Intel Xeon).", "r²SCAN relaxation after a trajectory, in VASP, 5 runs (190 atoms): 444 to 902 s each on 32 vCPUs (AMD EPYC, Intel Xeon).", "single points in VASP (r²SCAN, PBEsol, RPBE), 3 runs (190 atoms): 150 to 247 s each on 32 vCPUs (AMD EPYC, Intel Xeon).", "single point in VASP (r²SCAN), 4 runs (190 atoms): 180 to 522 s each on 32 vCPUs (AMD EPYC, Intel Xeon).", "single points in VASP (r²SCAN, HSE06), 3 runs (190 atoms): 706 to 977 s each on 32 vCPUs (AMD EPYC, Intel Xeon).", "r²SCAN single point in VASP, with Bader's charges by critic2 (190 atoms): 176 s on 32 vCPUs (AMD EPYC)."]}